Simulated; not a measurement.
{"formula": "GeTe", "space_group": "R3m", "property": "a dopant's or impurity's charge states, levels and formation energy", "of": {"defect": "interstitial Au"}, "series": ["Guests between the atoms in GeTe (R3m)", "Au between the atoms in different crystals"], "results": {"r²SCAN+rVV10": {"method": {"name": "r²SCAN+rVV10 supercell at one k-point, searched from several starting structures in PBEsol, corrected for its size, and set against HSE06's band edges, with the energies of the states that are stable or nearly so from a larger supercell of 100 atoms at four k-points", "program": "VASP 6.6.1 for the supercells and the alignment of the band edges, and our DFT code for the host's permittivities, gap in HSE06 and competing phases, with our own scripts for the search, the relaxations and the size correction", "known_error": "As it's run here, against 10 measured levels of interstitials (all in Si or Ge), this method was 0.08 eV off on average, or 7% of the gap (18% at worst), where guessing mid-gap is 27% off. Any that it didn't find in the gap (2) count as at its edge. That passed our mark. As it's run here, against 33 measured levels of 4d and 5d metals on a site (21 in Si or Ge), this method was 0.18 eV off on average, or 14% of the gap (35% at worst), and mostly too high, where guessing mid-gap is 26% off. Any that it didn't find in the gap (5) count as at its edge. That passed our mark. For impurities of all sorts it missed our pass mark in Ge, since it lacked over a fifth of the levels and it often mistook the change from one guest to another: 29 levels were 24% of the gap off on average, and mostly too high. The tests of the method as it's run here weren't blind: the calculation, and our rules for which values count, were refined after results on those cases had been seen, though nothing was fitted to them. Formation energies were checked only for 8 interstitial 3d metals in Si, and were 0.43 eV (16%) from measured ones on average, and mostly too low.", "formation_energies": "They are VASP's, all shifted by under 0.01 eV, which is our DFT code's difference from it on single points at a charge of +1, each with its own elements. That is because VASP's PAW files here are lighter."}, "values": {"host_band_gap_in_HSE06_eV": 0.72, "stable_charges": [1, -1], "transition_levels": [{"charges": "+1/-1", "above_valence_band_eV": 0.55, "below_conduction_band_eV": 0.17}], "formation_energy_with_fermi_level_at_valence_band_top_eV": {"+3": 1.71, "+2": 1.4, "+1": 1.09, "-1": 2.18}, "formation_energy_with_fermi_level_in_mid_gap_eV": 1.45, "growth_for_these_energies": {"chemical_potentials_from_elements_at_0_K_eV": {"Au": 0.0}}}, "bader_charges": {"method": "Bader's partition of r²SCAN+rVV10's density in our DFT code, on VASP's structures and spins, in units of e. They are usually much smaller than formal charges.", "by_the_cell's_charge": {"+1": {"guest": -0.39, "nearest_neighbours": [{"element": "Ge", "count": 2, "mean_charge": 0.43, "in_the_perfect_crystal": 0.39}, {"element": "Te", "count": 2, "mean_charge": -0.2, "in_the_perfect_crystal": -0.39}]}, "−1": {"guest": -0.4, "nearest_neighbours": [{"element": "Ge", "count": 1, "mean_charge": 0.3, "in_the_perfect_crystal": 0.39}, {"element": "Te", "count": 3, "mean_charge": -0.3, "in_the_perfect_crystal": -0.39}]}}}, "second_code": {"method": "Our DFT code repeated the stable states in r²SCAN+rVV10 as single points on VASP's structures and spins, with its own PAW files and its own energies of the elements. It then searched each for a lower electronic state, with the spin free and the atoms held. The structures, the band edges, any change in a larger supercell and any hydrogen-like estimate are taken from the first calculation, so those aren't checked.", "levels_above_valence_band": {"(+1/−1)": {"VASP_eV": 0.55, "dft_eV": 0.56, "difference_as_percent_of_the_gap": 1.4}}, "formation_energy_from_the_elements_in_mid_gap": {"VASP_eV": 1.45, "dft_eV": 1.45, "difference_as_percent": 0.3}, "search_by_charge": {"+1": "It found no state more than 0.05 eV lower.", "−1": "It found no state more than 0.05 eV lower."}}}, "HSE06": {"method": {"name": "HSE06 supercell at one k-point, with the atoms relaxed from where r²SCAN+rVV10 left them after a search in PBEsol, and corrected for its size, with r²SCAN+rVV10's changes of energy in a larger supercell of 100 atoms at four k-points", "program": "Our DFT code, after the semilocal runs in VASP 6.6.1, with our own scripts for the search, the relaxations and the size correction", "known_error": "As it's run here, against 9 measured levels of interstitials (all in Si or Ge), this method was 0.13 eV off on average, or 12% of the gap (28% at worst), where guessing mid-gap is 26% off. Any that it didn't find in the gap (2) count as at its edge. That missed our pass mark, since it lacked over a fifth of the levels. It gave no value for 1 more. As it's run here, against 33 measured levels of 4d and 5d metals on a site (21 in Si or Ge), this method was 0.12 eV off on average, or 10% of the gap (32% at worst), and mostly too high, where guessing mid-gap is 26% off. Any that it didn't find in the gap (6) count as at its edge. That passed our mark. For impurities of all sorts it missed our pass mark in Ge, since it lacked over a fifth of the levels and it often mistook the change from one guest to another: 30 levels were 24% of the gap off on average, and mostly too high. The tests of the method as it's run here weren't blind: the calculation, and our rules for which values count, were refined after results on those cases had been seen, though nothing was fitted to them."}, "values": {"host_band_gap_eV": 0.72, "stable_charges": [1, -1], "transition_levels": [{"charges": "+1/-1", "above_valence_band_eV": 0.48, "below_conduction_band_eV": 0.24}]}}, "DD-RSH-CAM": {"method": {"name": "DD-RSH-CAM supercell at one k-point, with the atoms relaxed from where r²SCAN+rVV10 left them after a search in PBEsol, and corrected for its size, with r²SCAN+rVV10's changes of energy in a larger supercell of 100 atoms at four k-points", "program": "Our DFT code, after the semilocal runs in VASP 6.6.1, with our own scripts for the search, the relaxations and the size correction", "known_error": "As it's run here, against 9 measured levels of interstitials (all in Si or Ge), this method was 0.23 eV off on average, or 20% of the gap (54% at worst), and mostly too high, where guessing mid-gap is 26% off. Any that it didn't find in the gap (2) count as at its edge. That missed our pass mark, since it lacked over a fifth of the levels. It gave no value for 1 more. As it's run here, against 31 measured levels of 4d and 5d metals on a site (21 in Si or Ge), this method was 0.17 eV off on average, or 13% of the gap (32% at worst), and mostly too high, where guessing mid-gap is 25% off. Any that it didn't find in the gap (6) count as at its edge. That passed our mark. It gave no value for 2 more. For impurities of all sorts it missed our pass mark in Ge, since it lacked over a fifth of the levels and it often mistook the change from one guest to another: 30 levels were 23% of the gap off on average, and mostly too high. The tests of the method as it's run here weren't blind: the calculation, and our rules for which values count, were refined after results on those cases had been seen, though nothing was fitted to them."}, "values": {"host_band_gap_eV": 0.54, "stable_charges": [1, -1], "transition_levels": [{"charges": "+1/-1", "above_valence_band_eV": 0.37, "below_conduction_band_eV": 0.17}]}}}, "agreement": "The functionals r²SCAN+rVV10, HSE06 and DD-RSH-CAM agree that this defect can turn positive (a donor level) or negative (an acceptor level), and that it is stable at a charge of +1 and −1. A level counts here however deep it is, and needn't dope the crystal. The one level that can be compared is (+1/−1): r²SCAN+rVV10, HSE06 and DD-RSH-CAM put it 76%, 67% and 69% of the way up their gaps, and differ by 9% of the gap. These results aren't independent: the hybrids start from r²SCAN+rVV10's structures and spins, or from each other's, and try no other charge, and r²SCAN+rVV10 takes HSE06's band edges.", "formation_energy_from_the_elements_in_mid_gap": {"about": "The guest comes from its element at 0 K, and any atom that it replaces returns to its own, so no compound limits their chemical potentials. The Fermi level is in the middle of HSE06's gap, and each method has its own lowest charge there. The elements have r²SCAN's structures and magnetic orders in each method, but for weak moments and moves worth under 0.05 eV, and any change that r²SCAN found in a larger supercell is added in each. Unless it's noted otherwise, the r²SCAN and rev-vdW-DF2 values are VASP's, shifted by our DFT code's difference from it on single points in r²SCAN. The HSE06 value comes from the same code and supercells as its levels, with no dispersion forces. The rev-vdW-DF2 value comes from single points in VASP on r²SCAN's structures and spins, at each charge within 0.5 eV of the lowest in r²SCAN. HSE06's and rev-vdW-DF2's formation energies haven't been checked against measurements.", "r²SCAN+rVV10": {"program": "VASP, shifted towards our DFT code", "charge": 1, "energy_eV": 1.45}, "HSE06": {"program": "our DFT code", "charge": 1, "energy_eV": 1.49, "by_charge_with_fermi_level_at_valence_band_top_eV": {"+1": 1.13, "−1": 2.09}}, "rev-vdW-DF2": {"program": "VASP, shifted towards our DFT code", "charge": 1, "energy_eV": 1.6}, "agreement": {"on_the_sign": "they agree", "spread_eV": 0.15, "spread_as_percent_of_the_mean_size": 10}}, "explaining_quantities": {"about": "These are for the first supercell, and the charges that came out stable, except those whose energy is only an estimate. Each functional relaxes from the last one's structure, and stops once it's predicted to gain under 8 meV more (16 in r²SCAN, after its first step), so distances may be a few hundredths of an Å off its own minimum, or still the last one's. One k-point can split bonds that should be equal, by as much as 6% for a soft centre in a narrow gap, and so a splitting of that size doesn't show a real distortion. A guest's move off its site may be false too. Orbitals are Kohn–Sham ones at the supercell's one k-point, which misses the band edges, and count from that functional's own valence-band top with no correction for the cell's charge, so they aren't transition levels. The nearest atoms needn't all be bonded.", "host_band_edges_on_r²SCAN+rVV10's_structure_with_the_mean_potentials_aligned": {"r²SCAN+rVV10": {"valence_band_top_eV": 0.0, "conduction_band_bottom_eV": 0.52}, "HSE06": {"valence_band_top_eV": -0.11, "conduction_band_bottom_eV": 0.61}}, "host_static_permittivity_in_r²SCAN_principal_values": [39.2, 105.8, 105.8], "r²SCAN+rVV10": {"moments_and_shares": "within VASP's atomic spheres", "by_charge": {"+1": {"nearest_atoms_Å": {"Ge": [2.51, 2.52], "Te": [2.59, 2.62]}, "largest_move_of_a_host_atom_Å": 0.47, "the_cell's_moment_μB": 0, "highest_filled_orbital": {"eV": -0.27, "percent_on_the_guest": 6}, "lowest_empty_orbital": {"eV": 0.67, "percent_on_the_guest": 7}}, "-1": {"nearest_atoms_Å": {"Ge": [2.43], "Te": [2.7, 2.72, 2.89]}, "largest_move_of_a_host_atom_Å": 1.36, "the_cell's_moment_μB": 0, "highest_filled_orbital": {"eV": -0.17, "percent_on_the_guest": 11}, "lowest_empty_orbital": {"eV": 0.74, "percent_on_the_guest": 1}}}}, "HSE06": {"moments_and_shares": "Hirshfeld's and Voronoi's, in our DFT code", "by_charge": {"+1": {"nearest_atoms_Å": {"Ge": [2.54, 2.54], "Te": [2.61, 2.63]}, "largest_move_of_a_host_atom_Å": 0.48, "the_cell's_moment_μB": 0, "highest_filled_orbital": {"eV": -0.33, "percent_on_the_guest": 4}, "lowest_empty_orbital": {"eV": 0.92, "percent_on_the_guest": 4}}, "-1": {"nearest_atoms_Å": {"Ge": [2.43], "Te": [2.66, 2.77, 2.92]}, "largest_move_of_a_host_atom_Å": 1.44, "the_cell's_moment_μB": 0, "highest_filled_orbital": {"eV": -0.32, "percent_on_the_guest": 9}, "lowest_empty_orbital": {"eV": 1.02, "percent_on_the_guest": 1}}}}, "DD-RSH-CAM": {"moments_and_shares": "Hirshfeld's and Voronoi's, in our DFT code", "by_charge": {"+1": {"nearest_atoms_Å": {"Ge": [2.54, 2.55], "Te": [2.63, 2.63]}, "largest_move_of_a_host_atom_Å": 0.49, "the_cell's_moment_μB": 0, "highest_filled_orbital": {"eV": -0.34, "percent_on_the_guest": 4}, "lowest_empty_orbital": {"eV": 0.73, "percent_on_the_guest": 4}}, "-1": {"nearest_atoms_Å": {"Ge": [2.46], "Te": [2.71, 2.76, 2.91]}, "largest_move_of_a_host_atom_Å": 1.4, "the_cell's_moment_μB": 0, "highest_filled_orbital": {"eV": -0.24, "percent_on_the_guest": 8}, "lowest_empty_orbital": {"eV": 0.77, "percent_on_the_guest": 0}}}}}, "structure": {"host": {"relaxed_in": "r²SCAN+rVV10", "relaxed_by": "our DFT code", "cell": {"a": 4.171, "c": 10.808}, "sites": [["Ge", "3a", 0, 0, 0], ["Te", "3a", 0, 0, 0.4678]], "starting_structure": "a calculated one from the Materials Project"}, "defect_in_r²SCAN+rVV10": {"supercell_vectors_Å": [[0.0, 0.0, -10.808], [10.428, 6.021, -3.603], [0.0, -12.042, -3.603]], "the_16_nearest_atoms_from_the_guest_by_charge_Å": {"+1": [["Ge", -1.41, 2.07, 0.21], ["Ge", 1.1, -2.26, 0.2], ["Te", -1.1, -0.65, -2.26], ["Te", 1.3, 0.74, 2.15], ["Ge", -3.14, -1.83, 0.31], ["Ge", 3.15, 1.8, 0.39], ["Te", -0.99, -3.06, 1.81], ["Te", -3.15, 0.65, 1.82], ["Te", 1.1, 3.01, -1.83], ["Te", 3.17, -0.57, -1.82], ["Ge", 1.05, 0.59, -3.52], ["Ge", -1.01, -0.6, 3.85], ["Te", -3.13, 3.02, -1.88], ["Te", -0.96, 4.25, 1.87], ["Te", 3.21, -2.97, 1.87], ["Te", 1.05, -4.24, -1.88]], "-1": [["Ge", -2.23, 0.86, 0.46], ["Te", 1.25, -0.99, 2.18], ["Te", 1.14, 1.66, -1.84], ["Te", -0.95, -2.1, -1.73], ["Ge", 3.12, 0.24, 0.57], ["Ge", 1.1, -0.87, -3.24], ["Ge", 1.18, -3.35, 0.54], ["Te", -1.03, 2.82, 2.07], ["Te", -2.94, 1.7, -2.05], ["Te", -3.19, -1.07, 2.35], ["Te", 3.19, -2.03, -1.67], ["Ge", 1.2, 3.97, 0.34], ["Ge", 1.15, 1.57, 3.96], ["Ge", -2.99, -0.87, -3.28], ["Ge", -3.08, -3.3, 0.53], ["Ge", -0.89, 2.84, -3.46]]}}}, "notes": {"on all the methods": ["Charges from +3 to −1 were calculated, in a supercell of 50 atoms whose images lie 10.8 Å apart. There, at one mean-value k-point, away from Γ, VASP relaxed 66 defect structures with PBEsol, and then, with r²SCAN+rVV10, the best at each charge that the defect held. A relaxation stops, often at its first step in the second functional, once it is predicted to gain under 4 meV more in the first or 8 meV in the second (16 after its first step), and that gain is counted. One that runs out of steps may have up to 50 meV left. The size correction (after Kumagai and Oba) uses a static permittivity of 39 to 106 by axis. Of the structures in PBEsol, 48 began from random places, at charges of +2, +1, 0 and −1, and nine of these came to no usable end. Where PBEsol left other forms near the best there, the lowest few were relaxed in r²SCAN+rVV10 too. That stage, with its finds carried to nearby charges, lowered the first supercell's own state by 0.30 eV at 0 and 0.32 eV at −1.", "Only its likeliest places and some random ones were calculated, so a lower one may have been missed.", "A guest that takes a host atom's site, and leaves that atom between the others, can count as this defect too, but the search often misses such forms. The values aren't compared with those of the two as separate defects, which may cost less.", "Only the nearest neighbours are listed, so longer bonds may be left out.", "Every value leaves out spin–orbit coupling, which in r²SCAN+rVV10 narrows the host's gap by 0.10 eV (20%). It is strong in the 5d shell of Au, so any level or spin that involves that shell is less sure.", "The host was relaxed with its symmetry kept. On a coarser k-mesh that both codes took, VASP's gap with the supercell's PAW files differs from our DFT code's in HSE06 by −0.020 eV (−2.7%), and in DD-RSH-CAM by +0.030 eV (+5.5%).", "DD-RSH-CAM's share of exact exchange comes from the electronic permittivity in r²SCAN, and wasn't made self-consistent. Fitted to the screening in the random-phase approximation on r²SCAN's bands, its inverse range is 1.21 Å⁻¹.", "The search can still miss a lower structure. In 91 settled defects of a random sample, twelve further random starting structures at each charge that they held lowered the least energy at some Fermi level by over 0.1 eV in 11, in r²SCAN's first supercell. The median of those falls was 0.4 eV (17% of the gap), and the largest 1.9 eV. Counting unstable charges too, 27 of 424 states fell by over 0.1 eV. This record's values include no such further random structures.", "At a charge of 0 and −1, the stage with random starts replaced the search's earlier state, for a gain of under 0.5 eV. That earlier state didn't go on to any larger supercell or hybrid, where it could be the lower. ", "To scale any error here, 0.1 eV is 14% of this crystal's gap in HSE06. The tests and other runs of ours that the methods' notes cite mostly used earlier builds of the programs."], "on r²SCAN+rVV10": ["Aligned by the mean electrostatic potential, HSE06's valence-band top lies 0.11 eV below r²SCAN+rVV10's, and its conduction-band bottom 0.09 eV above r²SCAN+rVV10's, whose gap is 0.52 eV with the supercell's settings. Unless it is said below, a deep level stays put while those edges move, so its depth changes by that edge's shift.", "With r²SCAN+rVV10, VASP also relaxed the states that are stable or nearly so in a larger supercell, of 100 atoms whose images lie 14.0 Å apart, and corrected them likewise. That changed their energies by +0.15 eV at +2, +0.12 eV at +1, +0.12 eV at 0 and −0.01 eV at −1. In that cell they and the perfect crystal were last relaxed with four k-points in place of one, which by itself changed their energies by up to 0.15 eV, except that a state with a trapped or a widely spread carrier kept one, and takes that change from a state without it. One k-point had distorted the perfect crystal there, by 0.06 Å (root mean square), which the four undid. The first supercell keeps such a distortion, of 0.04 Å in r²SCAN+rVV10, so its structures are less sure. The results include those changes, while the structures are the first cell's. Any other charge takes the change of the nearest one that was repeated. Counting from the valence-band top, the first cell alone gave (+1/−1) at 0.61 eV. A still larger cell might move the formation energy by up to as much again, either way.", "The level (+1/−1) takes more than one electron at once (negative U), and there the charge 0 lies 0.17 eV higher by a hydrogen-like estimate.", "At a charge of +1, it has 2 Ge at 2.52 Å and 2 Te at 2.59 to 2.62 Å. At a charge of −1, it has 1 Ge at 2.43 Å and 3 Te at 2.70 to 2.89 Å, and one Ge atom has moved 1.4 Å away from it.", "Where Au has a partly filled d or f shell, its levels are less sure, since r²SCAN misplaces such a shell.", "At a charge of +3 and +2, where it isn't stable, the last carriers may be the band's own, which only so small a cell holds near the defect.", "The formation energies count from the elements at 0 K, and not from a real growth, since a compound that limits that is held out so that predictions can be checked on it. So they don't tell how readily the defect forms, and may be below zero."], "on HSE06": ["Our DFT code then relaxed the perfect cell and five of the defect's structures in HSE06, on the same lattice but without dispersion forces. The perfect cell's atoms moved by up to 0.01 Å, which gained 0.01 eV, and the defect's structures were given the same moves beforehand. The valence-band top and the gap of 0.72 eV are HSE06's by our DFT code for the crystal's own cell, whose atoms were relaxed likewise, but on a k-mesh and with its symmetry kept. That hardly changed the gap.", "At each structure's end our DFT code searched for a lower electronic state, with the net spin free. The atoms were held in that search, so it can miss a state that is lower only once they have moved. For the states that count it found none more than 0.03 eV lower.", "With r²SCAN+rVV10, VASP also relaxed the states that are stable or nearly so in a larger supercell, of 100 atoms whose images lie 14.0 Å apart, and corrected them likewise. That changed their energies by +0.15 eV at +2, +0.12 eV at +1, +0.12 eV at 0 and −0.01 eV at −1. In that cell they and the perfect crystal were last relaxed with four k-points in place of one, which by itself changed their energies by up to 0.15 eV, except that a state with a trapped or a widely spread carrier kept one, and takes that change from a state without it. One k-point had distorted the perfect crystal there, by 0.06 Å (root mean square), which the four undid. The first supercell keeps such a distortion, of 0.04 Å in r²SCAN+rVV10, so its structures are less sure. HSE06 wasn't run in that cell, and its energies at those charges are given the same changes. Any other charge takes the change of the nearest one that was repeated.", "As the Fermi level rises through the gap, the defect's charge goes from +1 to −1. (+1/−1) lies 0.48 eV above the valence-band top and 0.24 eV below the conduction-band bottom. It takes more than one electron at once (negative U), and there the charge 0 lies 0.24 eV higher by a hydrogen-like estimate.", "Counting from the valence-band top, the study from r²SCAN+rVV10's energies, in the same gap, has (+1/−1) at 0.55 eV.", "At a charge of +1, it has 2 Ge at 2.54 Å and 2 Te at 2.62 Å. At a charge of −1, it has 1 Ge at 2.43 Å and 3 Te at 2.66 to 2.92 Å, and one Ge atom has moved 1.4 Å away from it.", "The defect's own relaxation in HSE06 gained 0.02 eV at +3, 0.01 eV at +2, 0.01 eV at +1, 0.01 eV at 0 and 0.06 eV at −1.", "Where Au has a partly filled d or f shell, its levels are less sure, since its starting structures and spins come from semilocal functionals, and a hybrid too can misplace such a shell."], "on DD-RSH-CAM": ["Our DFT code then relaxed the perfect cell and five of the defect's structures in DD-RSH-CAM, on the same lattice but without dispersion forces. The perfect cell's atoms moved by up to 0.01 Å, which gained 0.01 eV, and the defect's structures were given the same moves beforehand. The valence-band top and the gap of 0.54 eV are DD-RSH-CAM's by our DFT code for the crystal's own cell, whose atoms were relaxed likewise, but on a k-mesh and with its symmetry kept. That narrowed the gap by 0.01 eV. DD-RSH-CAM's share of exact exchange falls from 100% at short range to 3% at long range, which is the inverse of the crystal's electronic permittivity, and is half way between at 0.4 Å.", "At each structure's end our DFT code searched for a lower electronic state, with the net spin free. The atoms were held in that search, so it can miss a state that is lower only once they have moved. For the states that count it found none more than 0.03 eV lower.", "With r²SCAN+rVV10, VASP also relaxed the states that are stable or nearly so in a larger supercell, of 100 atoms whose images lie 14.0 Å apart, and corrected them likewise. That changed their energies by +0.15 eV at +2, +0.12 eV at +1, +0.12 eV at 0 and −0.01 eV at −1. In that cell they and the perfect crystal were last relaxed with four k-points in place of one, which by itself changed their energies by up to 0.15 eV, except that a state with a trapped or a widely spread carrier kept one, and takes that change from a state without it. One k-point had distorted the perfect crystal there, by 0.06 Å (root mean square), which the four undid. The first supercell keeps such a distortion, of 0.04 Å in r²SCAN+rVV10, so its structures are less sure. DD-RSH-CAM wasn't run in that cell, and its energies at those charges are given the same changes. Any other charge takes the change of the nearest one that was repeated.", "As the Fermi level rises through the gap, the defect's charge goes from +1 to −1. (+1/−1) lies 0.37 eV above the valence-band top and 0.17 eV below the conduction-band bottom. It takes more than one electron at once (negative U), and there the charge 0 lies 0.17 eV higher by a hydrogen-like estimate.", "Counting from the valence-band top, the study from r²SCAN+rVV10's energies, in HSE06's gap of 0.7 eV, has (+1/−1) at 0.55 eV. That puts (+1/−1) 0.17 eV below HSE06's conduction-band bottom.", "At a charge of +1, it has 2 Ge at 2.55 Å and 2 Te at 2.63 Å. At a charge of −1, it has 1 Ge at 2.46 Å and 3 Te at 2.71 to 2.91 Å, and one Ge atom has moved 1.4 Å away from it.", "The defect's own relaxation in DD-RSH-CAM gained 0.02 eV at +3, 0.02 eV at +2, 0.02 eV at +1, 0.02 eV at 0 and 0.02 eV at −1.", "Where Au has a partly filled d or f shell, its levels are less sure, since its starting structures and spins come from semilocal functionals, and a hybrid too can misplace such a shell."]}, "run_times": ["HSE06 single point, with a search for lower states, in our DFT code (50 atoms): 11 s on one H200.", "HSE06 relaxation, with a search for lower states, in our DFT code, 4 runs (50 to 51 atoms): 13 to 20 s each on one H200.", "HSE06 band edges of the host in our DFT code, 2 runs (2 atoms): 5 to 11 s each on 16 vCPUs (AMD EPYC, Intel Xeon).", "HSE06 relaxation of the host's own cell in our DFT code (2 atoms): 12 s on 8 vCPUs (AMD EPYC).", "HSE06 relaxation, with a search for lower states, in our DFT code, 2 runs (51 atoms): 424 to 1,509 s each on 8 vCPUs (AMD EPYC, Intel Xeon).", "DD-RSH-CAM single point, with a search for lower states, in our DFT code (50 atoms): 24 s on one H200.", "DD-RSH-CAM relaxation, with a search for lower states, in our DFT code, 4 runs (50 to 51 atoms): 16 to 30 s each on one H200.", "DD-RSH-CAM band edges of the host in our DFT code, 2 runs (2 atoms): 7 to 8 s each on 16 vCPUs (AMD EPYC).", "DD-RSH-CAM relaxation of the host's own cell in our DFT code (2 atoms): 9 s on 8 vCPUs (AMD EPYC).", "DD-RSH-CAM relaxation, with a search for lower states, in our DFT code, 2 runs (51 atoms): 460 to 4,070 s each on 8 vCPUs (Intel Xeon).", "HSE06 single point of a reference in our DFT code (1 atoms): 9 s on 8 vCPUs (AMD EPYC).", "r²SCAN+rVV10 single point, with a search for lower states, in our DFT code, 3 runs (50 to 51 atoms): 39 to 85 s each on 8 vCPUs (AMD EPYC, Intel Xeon).", "r²SCAN+rVV10 single point of a reference in our DFT code (1 atoms): 5 s on 8 vCPUs (AMD EPYC)."]}